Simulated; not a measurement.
{"film": "amorphous In–Zn oxide (In:Zn = 1:1)", "defect": "one added H", "method": "Plane-wave PAW DFT in VASP 6.6.1, with the potentials In_d, Ga_d_GW, Zn, O and H, at 450 eV, in a periodic amorphous cell of about 72 metal atoms, made self-consistent at the one k-point (¼, ¼, ¼). Each run begins with a rough one in PBEsol, which in a charged cell gives a BRMIX warning, as it starts from neutral atoms. Every run is a single point at a structure that r²SCAN relaxed in our DFT code, in a cell that a learned potential had quenched. A defect's structure is a minimum from a search about one site. It needn't be the lowest there, nor its charge the stable one. The cell has one defect for about 100 O, and a uniform background cancels any charge. Its O are matched to the perfect film's by the least movement, which also names any vacant site, and a distance from the defect is from the nearest of that site and its H. r²SCAN and LAK are meta-GGAs, and HSE06 is a screened hybrid. A quadrupole coupling, as NMR sees it, is C_Q = eQV_zz/h, where V_zz is the largest principal value in size of the electric field gradient at the nucleus, with the atoms at rest and no spin. η is that tensor's asymmetry, from 0 to 1, and near 1 the sign of C_Q means little. Q is 2.85783 for ²H, −25.58 for ¹⁷O, 772 for ¹¹⁵In, 107 for ⁷¹Ga and 122 for ⁶⁷Zn, in mb (Pyykkö, Mol. Phys. 116, 1328, 2018), the last good to 8%. The cores are frozen, so their polarisation is left out. The atoms described are any H, any hydroxyl's O, the nearest metal to any H on metal and, where electrons are trapped, the nearby metal or pair of metals whose spheres gain most s electrons in r²SCAN. Beside an H, those must also match the metals that hold the electrons in our DFT code. If that leaves no O or no metal, the most changed one is added, which is that within 4 Å whose 1s level the defect moves most, up or down. In, Ga and Zn count as bonded to O within 2.65, 2.35 and 2.5 Å, and to H within 2.45, 2.2 and 2.25, and H to O within 1.3.", "film's_making": "The film is modelled by 7 cubic, periodic and stoichiometric cells of 162 atoms, with no surface and no hydrogen of their own. A learned potential cooled each from a melt, at 10 K/ps from 1,900 to 700 K, at no pressure. 5 more of this film's cells were dropped for beginning to crystallise. r²SCAN relaxed the cells to zero pressure, though a cube keeps a shear stress of about 1 GPa, and aged them: it put a vacancy (neutral, and +2) or a proton at each O, or a hydride beside each metal atom, relaxed, undid that and relaxed again, and kept any form that was over 0.04 eV lower with no O–O or metal–metal bond. A wider search can still find lower ones. A sputtered or ALD film isn't made so, and its structure may differ.", "known_errors": "Against PySCF's r²SCAN with all electrons in 11 small molecules, the gradients at In, Ga and Zn were on average 10 to 12% too small with the usual potentials, and 2 to 4% with semicore ones, which free the next s and p shells. With either they were about 4% too small at O, and 3% too large at H. In four cells of amorphous InGaZnO₄, semicore potentials raised In's by 10%, Ga's by 9% and Zn's by 4%. No value here is corrected for that. In five defects' cells with the usual potentials, a cutoff of 600 eV or four k-points moved an element's in r²SCAN by under 1% on average. No larger cell was tried, and no second code has repeated a film.", "lab_check": "Against seven measured couplings of Zn, Ga and O in crystalline oxides and hydroxides, r²SCAN's median miss was 20%, which misses our bar of 15%, LAK's 20% and HSE06's 18%. r²SCAN's were 20 to 26% too small at three Ga, 43% at the one Zn, and up to 17% too large at three O. With semicore potentials, which we tried afterwards, its median miss was 18%. We found none at In or H, or in a film.", "series": "Quadrupole couplings: added H atoms in amorphous In–Zn oxide (In:Zn = 1:1)", "cell": {"name": "cell 1, site 76", "atoms_with_no_defect": "In36 Zn36 O90", "side_Å": 12.82, "film's_density_g/cm³": 6.32}, "charge": "+1", "hydrogen_is": "a hydroxyl", "atoms_within_4_Å_of_the_defect_or_described_below,_by_their_numbers_in_this_cell,_xyz_in_Å": "H 162: 0.00 0.00 0.00; O 96: -0.52 0.29 0.77; O 126: -0.69 -2.10 -0.57; O 76: 2.20 0.60 0.48; Zn 53: -1.93 1.52 -0.09; O 86: 1.01 -0.65 -2.18; In 1: -0.94 -1.78 1.63; In 12: 0.82 2.04 1.42; Zn 67: -1.16 -0.93 -2.18; Zn 39: 2.61 -0.79 -0.97; O 109: -2.16 0.73 -1.82; Zn 65: 2.27 -0.73 1.84; O 90: -0.67 3.08 0.06; O 106: 0.85 -1.66 2.80; O 131: 2.64 -2.26 0.24; In 11: 1.02 -3.33 -0.53; O 72: 1.74 2.75 -1.39; In 0: 1.79 1.19 -2.85; O 93: -2.29 -0.55 2.88; O 123: -0.89 2.54 2.77; O 137: 1.49 1.21 3.45", "about_this_form": ["The film doesn't go back once this defect is undone, so its changes include a lasting rearrangement."], "nuclei": [{"nucleus": "²H of atom 162", "is": "a hydroxyl's H", "neighbours_(and_how_many_O_each_metal_has)": "nearest O at 0.972 and 2.28 Å; its O has Zn at 2.06 Å (4 O), In at 2.28 Å (6 O), In at 2.29 Å (6 O)", "C_Q_MHz": {"r²SCAN": 0.278, "LAK": 0.278, "HSE06": 0.28}, "η": {"r²SCAN": 0.03, "LAK": 0.03, "HSE06": 0.03}}, {"nucleus": "¹⁷O of atom 96", "is": "a hydroxyl's O", "neighbours_(and_how_many_O_each_metal_has)": "Zn at 2.06 Å (4 O), In at 2.28 Å (6 O), In at 2.29 Å (6 O); H at 0.972 Å", "from_the_defect_Å": 0.97, "in_the_perfect_film": "Zn at 2.01 Å (4 O), Zn at 2.05 Å (4 O), In at 2.18 Å (6 O), In at 2.19 Å (6 O)", "moved_from_there_Å": 0.15, "in_the_perfect_film_in_r²SCAN": {"C_Q_MHz": 2.55, "η": 0.31}, "C_Q_MHz": {"r²SCAN": -5.62, "LAK": -6.0, "HSE06": -5.58}, "η": {"r²SCAN": 0.3, "LAK": 0.26, "HSE06": 0.33}}, {"nucleus": "¹¹⁵In of atom 1", "is": "the most changed metal within 4 Å", "neighbours": "O at 2.14, 2.15, 2.21, 2.24, 2.28 and 2.31 Å; nearest metal Zn at 3.14 Å", "from_the_defect_Å": 2.59, "in_the_perfect_film": "O at 2.13, 2.17, 2.18, 2.21, 2.21 and 2.50 Å; nearest metal Zn at 3.15 Å", "moved_from_there_Å": 0.18, "in_the_perfect_film_in_r²SCAN": {"C_Q_MHz": -129, "η": 0.64}, "C_Q_MHz": {"r²SCAN": 173, "LAK": 172, "HSE06": 181}, "η": {"r²SCAN": 0.93, "LAK": 0.92, "HSE06": 0.93}}], "other_atoms_within_4_Å": {"columns": "the atom (and its neighbours), its distance from the defect in Å, C_Q in MHz in the perfect film in r²SCAN, the same here in r²SCAN, LAK and HSE06, and η here in r²SCAN", "rows": ["O 126 (In3Zn) 2.28 1.48 -1.93 -1.84 -1.94 0.88", "O 76 (In2Zn2) 2.33 2.76 2.66 2.44 2.88 0.51", "Zn 53 (4 O) 2.46 -21.7 -21.5 -22.0 -22.6 0.88", "O 86 (InZn3) 2.49 1.64 -2.47 -2.30 -2.58 0.87", "In 12 (6 O) 2.61 -190 -181 -178 -191 0.28", "Zn 67 (5 O, was 4 O) 2.64 22.4 14.6 15.0 15.0 0.23", "Zn 39 (4 O) 2.90 -25.2 -23.5 -23.6 -24.7 0.55", "O 109 (Zn4) 2.92 1.97 -1.31 -1.26 -1.33 0.88", "Zn 65 (4 O) 3.01 33.1 31.9 32.7 32.6 0.30", "O 90 (In3Zn) 3.15 -2.11 -2.14 -1.96 -2.31 0.32", "O 106 (In2Zn2) 3.37 1.80 1.45 1.38 1.55 0.72", "O 131 (InZn3) 3.49 3.61 3.39 3.18 3.53 0.56", "In 11 (5 O) 3.52 91 -99 -98 -104 0.71", "O 72 (In3Zn) 3.54 2.74 2.98 2.91 3.04 0.79", "In 0 (6 O) 3.56 178 -176 -174 -186 0.96", "O 93 (In3Zn) 3.72 -2.11 2.18 2.03 2.28 0.87", "O 123 (In3Zn) 3.86 2.07 2.12 1.92 2.29 0.62", "O 137 (InZn3) 3.95 -1.49 -1.53 -1.43 -1.65 0.67"]}, "run_times": ["r²SCAN ground state, with core levels and field gradients, in VASP, 2 runs (162 to 163 atoms): 546 to 856 s each on 16 vCPUs (AMD EPYC, Intel Xeon).", "LAK ground state, with core levels and field gradients, in VASP (163 atoms): 889 s on 16 vCPUs (AMD EPYC).", "HSE06 ground state, with core levels and field gradients, in VASP (163 atoms): 2,339 s on 16 vCPUs (AMD EPYC)."]}